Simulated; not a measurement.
{"formula": "LaCrSi", "space_group": "Pnma", "property": "magnetocrystalline anisotropy and orbital moments", "method": {"name": "r²SCAN with spin–orbit coupling, in the projected form, by second variation, without the spins' canting", "program": "dft", "known_error": "On insulators with first-row d³ or high-spin d⁵ ions in our tests, it missed the measured anisotropy by up to 0.35 meV per magnetic atom. On eight of those in the DFT code, second variation missed by up to 0.13 meV, which was half of that crystal's measured value, and gave the wrong sign for one with a tiny anisotropy. r²SCAN has no unique form for spins that can tilt. On 60 random magnets with small cells, in the DFT code but with older PAW data and coarser k-meshes, the spin–orbit part in its multicollinear form, which we trust less, differed from the projected form's by a median of 21%, and had the other sign for 6."}, "notes": ["In the calculated order, spins are opposed in all of the Cr–Cr pairs at 3.41 Å and in none at 4.49 Å. The real crystal's pattern can be another.", "The anisotropy is for 0 K, and includes the dipolar energy. We haven't tested the orbital moments against measurements.", "The remaining notes are on the crystal's structure and ground state.", "r²SCAN puts the magnetic metals Cr, Fe and Co too low in energy beside many of their compounds, so one that has been made can seem unstable, most of all where that element is among its competing phases.", "r²SCAN can choose the wrong magnetic order, or give one to a crystal that really has none."], "caution": "The crystal's structure or ground state is in some doubt; see the notes after the results.", "values": {"anisotropy_constant_MJ_per_m3": 0.23, "anisotropy_energy_meV_per_magnetic_atom": 0.096, "easy_axis": "b", "hard_axis": "c", "direction_is_clear_of_the_known_error": false, "orbital_moments_μB": {"spins along b": {"Cr": -0.029}, "spins along a": {"Cr": -0.026}}}, "structure": {"cell": {"a": 7.505, "b": 4.491, "c": 7.83}, "sites": [["La", "4c", 0.002, 0.25, 0.1937], ["Cr", "4c", 0.1538, 0.25, 0.5711], ["Si", "4c", 0.2991, 0.25, 0.8977]], "relaxed_in": "r²SCAN", "starting_structure": "a guess, made by putting other elements into a known structure and scaling its cell"}, "ground_state": {"method": "r²SCAN", "program": "dft", "energy_above_hull_meV_per_atom": 44, "magnetic_order": "antiferromagnetic"}, "notes_on_the_results": {"notes": ["Spin–orbit coupling is added to the collinear state by second variation. In r²SCAN the spin moments within atomic spheres are La ±0.04, Cr ±3.51, Si ±0.08 μB. Without spin–orbit coupling, and on a rough k-mesh, the gap is about 0.3 eV.", "The easiest direction comes out as b. Spins along a cost 0.096 meV per magnetic atom more, and along c, the hardest, 0.100. The barrier between the first two is K = 0.232 MJ/m³, to within about 0.016 from the k-points and their smearing. In our tests on insulators semilocal functionals have missed by as much as this K, so which direction is easiest is in some doubt.", "In meV per magnetic atom, the energy along a less that along b is made of +0.049 from spin–orbit coupling in second variation and +0.046 from the dipolar fields between the atoms (without a sample's shape). Half the change in each element's spin–orbit energy is La +0.042, Cr +0.005, Si +0.001. That splits what two elements cause together equally between them, and would add up to the first part if second order were exact.", "Orbital moments are means over a site's atoms, projected on orthogonalised (Löwdin) atomic orbitals, in second variation, and positive where parallel to the atom's spin.", "The dipolar part is summed over the spin density of the run without spin–orbit coupling. It leaves out each atom's field on itself, taking an atom to be all the points that lie nearest to it. With touching spheres as the atoms, it would be +0.042 meV per magnetic atom, in place of +0.046.", "In its projected form, r²SCAN sees the spin density only along the direction that is being tested, so a tilt of the spins away from that direction has no exchange field. Symmetry lets the spins cant when they lie along some of these directions. The projected form leaves out the energy of that canting, which can exceed the whole anisotropy, and reverse its sign. Second variation in the multicollinear form, which includes canting but can also give an ion a false anisotropy, above all one of spin ½, would make the whole energy along a less that along b +0.088 meV per magnetic atom, in place of +0.096.", "The finest k-mesh has 1,458 points, with a smearing of 0.05 eV. The directions are compared by their free energies at that smearing. The PAW data and the cutoff, of 528 eV, are the defaults of the DFT code.", "The remaining notes are on the crystal's structure and ground state.", "Another structure of this formula, one built by analogy with a form of LaMnSi, in space group P4/nmm, lies 29 meV per atom below the crystal.", "Calculated moments can open a gap as narrow as this crystal's in one that is really a metal, as r²SCAN's do in TaSe₂, though a real gap may also be wider."]}, "run_times": {"this_property": ["r²SCAN single point (12 atoms, 54 k-points, spin-polarised): 1.7 min on 4 vCPUs (Intel Xeon).", "NumPy and SciPy, dipolar sum over the spin density: 20 s on 4 vCPUs (Intel Xeon).", "r²SCAN single point with force-theorem magnetic anisotropy, continued from the converged state, 3 runs (12 atoms, 54 k-points, spin-polarised): from 12 min (432-point k-mesh for the non-self-consistent bands) to 21 min (1,458-point k-mesh for the non-self-consistent bands) on 4 vCPUs (Intel Xeon), summing to 47 min.", "Together these used 3.3 vCPU-hours."]}}